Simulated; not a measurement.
{"material": "amorphous Zr₁O₁.₇₁N₀.₁₉ on Si", "family": "amorphous insulators on silicon, germanium and other cubic channels", "design": {"channel": "Si", "host": "Zr", "guest": null, "share": 0.5, "nitrogen": 0.1}, "what": "one periodic stack of amorphous Zr₁O₁.₇₁N₀.₁₉ and Si(001), with two interfaces", "formula": "Zr38N8O80Si88", "method": "A stack is periodic, with two abrupt interfaces on Si(001), and has no native oxide, interlayer, hydrogen or fixed charge. The insulator has just enough extra anions to take the electrons of the faces' cut bonds. The insulator was melted and quenched between the faces by the learned potential PET-MAD, with every mass set to 25 u, under restraints that keep the channel whole, its back bonds free of anions, the anions apart and the film unpolarised. Then r²SCAN relaxed it for up to about eight steps at one k-point, with the channel's inner planes held, and lined up the two sides by the potentials at their atoms. The insulator's edges are medians over 6 cells of the glass alone, which PET-MAD quenched and r²SCAN relaxed. They are from PBE0 with 1/ε∞ of exact exchange, in one snapshot of PET-MAD's zero-point and 300 K vibrations. The channel's edges are HSE06's at r²SCAN's lattice, with the valence edge raised as spin–orbit coupling raises r²SCAN's. The code is our DFT code, but for the channel's lattice and spin–orbit shift and the glass's ε∞, which are VASP's.", "check_against_measurements": {"summary": "This method failed its check, against internal photoemission from one group on 12 channels and photoemission from seven groups on silicon. Between channels, a change in the insulator's conduction edge over the channel's valence edge was 0.68 eV off (root mean square), where 0.5 was allowed and predicting no change gives 0.70. A change of insulator was 0.69 eV off for electrons, against 0.64, and 0.87 for holes, against 0.92. Without silica, both were about twice as far off as predicting no change. Against internal photoemission, the conduction edges of insulators other than silica lay 0.5 eV too low on silicon, on average, and 0.5 eV too high on germanium. Barriers for holes were 0.7 eV too high on average, and Al₂O₃'s and HfO₂'s on silicon 0.9 to 2.3 eV too high. Nine of the alloy channels weren't compared, SiGe among them. The channel's gap, which the barrier for electrons subtracts, is unchecked, as are the density, the permittivity and the bonds.", "properties": {}}, "caveats": ["The potential feels no long-range field, and it sets where the ions near the interface end up, and so the interface's dipole. Melting eight pairs again in r²SCAN moved their mean barriers by up to 0.7 eV, and the standard errors leave that out.", "A stack has a gap if r²SCAN gives it over 0.3 eV at its one k-point. The others are averaged in, and the mean is unsound if they are the majority.", "By our own rule, a cell is partly crystallised if its cations' strongest Bragg peak is over half a perfect crystal's. Glassy ones have 0.15 to 0.4 of it, and some lie between.", "The hybrid's gaps of these glasses can miss those of real films by about 2 eV either way. Silica's is 9.9 eV against a measured 8.9 (Afanas'ev and Stesmans, 2000)."], "why_null": "On silicon, melts by this potential put the conduction edges of Al₂O₃, AlN and ZrO₂ 0.9 to 1.7 eV below those from internal photoemission, so such melts' barriers are left null where the cations are mostly Al or mostly Zr.", "against_photoemission": "This very pair wasn't compared. In the check's ZrO₂ on Si, the insulator's conduction edge over the channel's valence edge is 0.57 eV below the median of 3 series of measurements (whose values span 1.0 eV), and the barrier for holes is 0.30 eV above the median of 3 series of measurements (whose values span 0.6 eV). Nitrogen moves the valence edge, and this design may miss by another amount.", "this_stack": {"electron_barrier_ev": null, "hole_barrier_ev": null, "r2scan_gap_at_one_k_point_ev": 1.172}, "mean_of_all_stacks": {"electron_barrier_ev": null, "hole_barrier_ev": null, "percent_with_a_gap": 90.0}, "partly_crystallised": false, "strongest_bragg_peak_of_the_cations": 0.344, "mean_atom_of_the_channel_faces": {"bonds_to_insulator_anions": 2.062, "bonds_to_insulator_cations": 0.0, "bonds_along_the_face": 0.0, "share_with_under_four_bonds": 0.0}, "largest_force_left_ev_angstrom": 0.114, "quench_ps": 13.8, "structure_from_learned_potential": {"lattice_angstrom": [[10.88, 0.0, 0.0], [0.0, 10.88, 0.0], [0.0, 0.0, 29.321]], "sites_fractional": [["Si", 0.9709, 0.9766, 0.4704], ["Si", 0.2678, 0.2712, 0.4703], ["Si", 0.974, 0.4823, 0.4719], ["Si", 0.2771, 0.7677, 0.4579], ["Si", 0.4811, 0.9757, 0.4604], ["Si", 0.7872, 0.2641, 0.4657], ["Si", 0.4716, 0.4835, 0.4652], ["Si", 0.752, 0.7895, 0.4576], ["Si", 0.1208, 0.3781, 0.4233], ["Si", 0.371, 0.1291, 0.4211], ["Si", 0.1172, 0.8733, 0.4213], ["Si", 0.3792, 0.6232, 0.4131], ["Si", 0.6268, 0.3706, 0.424], ["Si", 0.8889, 0.1271, 0.4178], ["Si", 0.6199, 0.8861, 0.4088], ["Si", 0.8705, 0.6276, 0.4225], ["Si", 0.0076, 0.254, 0.3717], ["Si", 0.2445, 0.0019, 0.3738], ["Si", 0.9979, 0.7463, 0.3731], ["Si", 0.2449, 0.4975, 0.372], ["Si", 0.5011, 0.2496, 0.3737], ["Si", 0.7565, 0.01, 0.3696], ["Si", 0.5018, 0.7485, 0.3678], ["Si", 0.7469, 0.5006, 0.3744], ["Si", 0.125, 0.125, 0.3247], ["Si", 0.375, 0.375, 0.3247], ["Si", 0.125, 0.625, 0.3247], ["Si", 0.375, 0.875, 0.3247], ["Si", 0.625, 0.125, 0.3247], ["Si", 0.875, 0.375, 0.3247], ["Si", 0.625, 0.625, 0.3247], ["Si", 0.875, 0.875, 0.3247], ["Si", 0.0, 0.0, 0.2783], ["Si", 0.25, 0.25, 0.2783], ["Si", 0.0, 0.5, 0.2783], ["Si", 0.25, 0.75, 0.2783], ["Si", 0.5, 0.0, 0.2783], ["Si", 0.75, 0.25, 0.2783], ["Si", 0.5, 0.5, 0.2783], ["Si", 0.75, 0.75, 0.2783], ["Si", 0.125, 0.375, 0.2319], ["Si", 0.375, 0.125, 0.2319], ["Si", 0.125, 0.875, 0.2319], ["Si", 0.375, 0.625, 0.2319], ["Si", 0.625, 0.375, 0.2319], ["Si", 0.875, 0.125, 0.2319], ["Si", 0.625, 0.875, 0.2319], ["Si", 0.875, 0.625, 0.2319], ["Si", 0.0, 0.25, 0.1855], ["Si", 0.25, 0.0, 0.1855], ["Si", 0.0, 0.75, 0.1855], ["Si", 0.25, 0.5, 0.1855], ["Si", 0.5, 0.25, 0.1855], ["Si", 0.75, 0.0, 0.1855], ["Si", 0.5, 0.75, 0.1855], ["Si", 0.75, 0.5, 0.1855], ["Si", 0.125, 0.125, 0.1391], ["Si", 0.375, 0.375, 0.1391], ["Si", 0.125, 0.625, 0.1391], ["Si", 0.375, 0.875, 0.1391], ["Si", 0.625, 0.125, 0.1391], ["Si", 0.875, 0.375, 0.1391], ["Si", 0.625, 0.625, 0.1391], ["Si", 0.875, 0.875, 0.1391], ["Si", 0.0043, 0.9951, 0.0923], ["Si", 0.2554, 0.247, 0.0933], ["Si", 0.9985, 0.4975, 0.0912], ["Si", 0.2525, 0.7514, 0.0924], ["Si", 0.5041, 0.994, 0.0909], ["Si", 0.7563, 0.2461, 0.0911], ["Si", 0.5064, 0.4911, 0.0932], ["Si", 0.7509, 0.7488, 0.0905], ["Si", 0.1317, 0.371, 0.0475], ["Si", 0.3797, 0.1218, 0.0465], ["Si", 0.1285, 0.8724, 0.0434], ["Si", 0.3809, 0.6197, 0.0503], ["Si", 0.6307, 0.3683, 0.0443], ["Si", 0.8804, 0.1155, 0.0446], ["Si", 0.6279, 0.8723, 0.0408], ["Si", 0.8742, 0.6214, 0.0426], ["Si", 0.0294, 0.2248, 0.0032], ["Si", 0.237, 0.0207, 0.9989], ["Si", 0.0051, 0.7442, 0.997], ["Si", 0.2342, 0.5234, 0.0053], ["Si", 0.508, 0.2374, 0.9988], ["Si", 0.7837, 0.9695, 0.995], ["Si", 0.5121, 0.7206, 0.0002], ["Si", 0.7277, 0.5151, 0.9959], ["O", 0.4252, 0.3373, 0.9721], ["Zr", 0.5744, 0.4792, 0.6271], ["O", 0.1347, 0.1276, 0.9806], ["N", 0.7756, 0.6956, 0.8928], ["O", 0.5278, 0.2766, 0.887], ["Zr", 0.4537, 0.8404, 0.7386], ["O", 0.0055, 0.5092, 0.7925], ["Zr", 0.9069, 0.1081, 0.8476], ["N", 0.8264, 0.9789, 0.7397], ["O", 0.3536, 0.4217, 0.6996], ["Zr", 0.8437, 0.3161, 0.5653], ["O", 0.7939, 0.433, 0.8424], ["O", 0.9738, 0.2862, 0.9583], ["N", 0.2797, 0.7199, 0.7756], ["Zr", 0.5269, 0.3789, 0.7277], ["Zr", 0.7912, 0.9187, 0.6736], ["Zr", 0.1442, 0.3814, 0.8352], ["N", 0.8995, 0.2447, 0.7016], ["O", 0.6996, 0.1816, 0.5902], ["Zr", 0.8875, 0.3605, 0.7567], ["O", 0.1804, 0.6657, 0.6818], ["N", 0.9366, 0.4408, 0.606], ["O", 0.8162, 0.5094, 0.7273], ["Zr", 0.2418, 0.4983, 0.6511], ["O", 0.5574, 0.9825, 0.7661], ["O", 0.403, 0.4997, 0.6087], ["Zr", 0.8917, 0.3643, 0.9062], ["O", 0.8112, 0.94, 0.5939], ["Zr", 0.3976, 0.6055, 0.8112], ["O", 0.7749, 0.2101, 0.8835], ["Zr", 0.5003, 0.8226, 0.6289], ["O", 0.2817, 0.9891, 0.9459], ["O", 0.6024, 0.6629, 0.6028], ["O", 0.839, 0.7528, 0.6931], ["Zr", 0.9966, 0.9742, 0.5913], ["O", 0.1886, 0.5819, 0.591], ["O", 0.5767, 0.8923, 0.9076], ["O", 0.7649, 0.1733, 0.5104], ["O", 0.2497, 0.2775, 0.8932], ["O", 0.499, 0.5557, 0.5144], ["O", 0.5572, 0.0137, 0.5057], ["O", 0.6554, 0.0689, 0.6849], ["O", 0.399, 0.1752, 0.6061], ["O", 0.7848, 0.6975, 0.7907], ["O", 0.3652, 0.3848, 0.4822], ["O", 0.0293, 0.2436, 0.867], ["Zr", 0.6181, 0.085, 0.901], ["Zr", 0.1327, 0.6052, 0.7483], ["Zr", 0.6264, 0.351, 0.8355], ["O", 0.5028, 0.4439, 0.7939], ["O", 0.8439, 0.6776, 0.558], ["O", 0.3777, 0.8722, 0.4739], ["Zr", 0.5948, 0.6895, 0.9023], ["O", 0.2801, 0.2339, 0.8053], ["Zr", 0.2307, 0.1793, 0.5869], ["O", 0.7779, 0.453, 0.9494], ["O", 0.191, 0.3345, 0.6203], ["O", 0.0132, 0.0066, 0.5221], ["O", 0.4638, 0.7423, 0.8533], ["O", 0.5752, 0.1407, 0.9643], ["O", 0.3319, 0.9664, 0.7709], ["O", 0.0207, 0.0038, 0.7973], ["Zr", 0.1793, 0.8582, 0.6635], ["Zr", 0.8911, 0.6067, 0.8434], ["O", 0.2418, 0.4688, 0.7791], ["O", 0.0345, 0.5497, 0.5157], ["Zr", 0.0133, 0.309, 0.6524], ["O", 0.2339, 0.9865, 0.8528], ["O", 0.6842, 0.315, 0.7583], ["O", 0.5795, 0.3172, 0.6612], ["O", 0.66, 0.7518, 0.499], ["Zr", 0.8811, 0.8506, 0.9066], ["O", 0.9631, 0.9962, 0.663], ["Zr", 0.3826, 0.8787, 0.8961], ["O", 0.2772, 0.5074, 0.9515], ["Zr", 0.8836, 0.8551, 0.789], ["O", 0.2417, 0.6861, 0.502], ["N", 0.3665, 0.8576, 0.6746], ["O", 0.8039, 0.9504, 0.8467], ["O", 0.0181, 0.7439, 0.9395], ["N", 0.021, 0.4991, 0.8847], ["O", 0.0505, 0.7985, 0.6078], ["Zr", 0.3391, 0.6195, 0.553], ["O", 0.127, 0.6258, 0.9916], ["O", 0.8846, 0.8574, 0.9856], ["O", 0.6017, 0.1655, 0.8172], ["O", 0.687, 0.4388, 0.573], ["O", 0.6095, 0.8111, 0.6883], ["O", 0.8391, 0.8998, 0.4813], ["Zr", 0.4174, 0.1055, 0.8037], ["O", 0.4421, 0.749, 0.9518], ["Zr", 0.6907, 0.1126, 0.7532], ["Zr", 0.5642, 0.1478, 0.6335], ["O", 0.5336, 0.5163, 0.8804], ["O", 0.0361, 0.7581, 0.7663], ["O", 0.2283, 0.2136, 0.5195], ["O", 0.8519, 0.1826, 0.7885], ["O", 0.9783, 0.1908, 0.5942], ["O", 0.4367, 0.2181, 0.7402], ["O", 0.6199, 0.6207, 0.9779], ["O", 0.1349, 0.9372, 0.7221], ["Zr", 0.683, 0.6186, 0.5443], ["O", 0.1451, 0.1866, 0.6951], ["O", 0.2388, 0.7582, 0.8877], ["O", 0.3799, 0.7701, 0.5806], ["O", 0.2785, 0.5103, 0.8634], ["N", 0.8728, 0.3748, 0.4949], ["O", 0.0079, 0.0158, 0.899], ["Zr", 0.1544, 0.6194, 0.9141], ["O", 0.9778, 0.7752, 0.85], ["O", 0.768, 0.0012, 0.9403], ["O", 0.5704, 0.9743, 0.6005], ["O", 0.1786, 0.0123, 0.6117], ["O", 0.531, 0.6835, 0.7637], ["O", 0.5858, 0.5404, 0.6909], ["Zr", 0.699, 0.027, 0.5478], ["Zr", 0.7103, 0.6555, 0.7266], ["Zr", 0.0014, 0.6069, 0.579], ["O", 0.0684, 0.2839, 0.7743], ["Zr", 0.1695, 0.1046, 0.8993], ["O", 0.1082, 0.4388, 0.6989], ["Zr", 0.3922, 0.3942, 0.9083], ["Zr", 0.1773, 0.8809, 0.7919], ["O", 0.4481, 0.0474, 0.87], ["Zr", 0.2386, 0.2975, 0.7386], ["Zr", 0.9997, 0.0917, 0.7289]]}, "structure_after_r2scan": {"lattice_angstrom": [[10.88, 0.0, 0.0], [0.0, 10.88, 0.0], [0.0, 0.0, 29.321]], "sites_fractional": [["Si", 0.9692, 0.9758, 0.4693], ["Si", 0.2674, 0.2731, 0.4696], ["Si", 0.9696, 0.4881, 0.4715], ["Si", 0.2761, 0.7685, 0.4569], ["Si", 0.482, 0.9739, 0.46], ["Si", 0.7833, 0.2691, 0.466], ["Si", 0.4692, 0.4883, 0.4662], ["Si", 0.7571, 0.7818, 0.4525], ["Si", 0.1192, 0.38, 0.4243], ["Si", 0.3717, 0.1295, 0.4215], ["Si", 0.1182, 0.8766, 0.4209], ["Si", 0.3783, 0.6239, 0.413], ["Si", 0.6248, 0.3748, 0.4246], ["Si", 0.8851, 0.1289, 0.4188], ["Si", 0.6205, 0.8863, 0.4082], ["Si", 0.8738, 0.625, 0.4186], ["Si", 0.0066, 0.2539, 0.3722], ["Si", 0.2467, 0.0027, 0.3734], ["Si", 0.001, 0.7486, 0.3719], ["Si", 0.2447, 0.4971, 0.3719], ["Si", 0.501, 0.2507, 0.3738], ["Si", 0.7565, 0.0108, 0.3693], ["Si", 0.5014, 0.7486, 0.3676], ["Si", 0.7465, 0.4988, 0.3731], ["Si", 0.125, 0.125, 0.3247], ["Si", 0.375, 0.375, 0.3247], ["Si", 0.125, 0.625, 0.3247], ["Si", 0.375, 0.875, 0.3247], ["Si", 0.625, 0.125, 0.3247], ["Si", 0.875, 0.375, 0.3247], ["Si", 0.625, 0.625, 0.3247], ["Si", 0.875, 0.875, 0.3247], ["Si", 0.0, 0.0, 0.2783], ["Si", 0.25, 0.25, 0.2783], ["Si", 0.0, 0.5, 0.2783], ["Si", 0.25, 0.75, 0.2783], ["Si", 0.5, 0.0, 0.2783], ["Si", 0.75, 0.25, 0.2783], ["Si", 0.5, 0.5, 0.2783], ["Si", 0.75, 0.75, 0.2783], ["Si", 0.125, 0.375, 0.2319], ["Si", 0.375, 0.125, 0.2319], ["Si", 0.125, 0.875, 0.2319], ["Si", 0.375, 0.625, 0.2319], ["Si", 0.625, 0.375, 0.2319], ["Si", 0.875, 0.125, 0.2319], ["Si", 0.625, 0.875, 0.2319], ["Si", 0.875, 0.625, 0.2319], ["Si", 0.0, 0.25, 0.1855], ["Si", 0.25, 0.0, 0.1855], ["Si", 0.0, 0.75, 0.1855], ["Si", 0.25, 0.5, 0.1855], ["Si", 0.5, 0.25, 0.1855], ["Si", 0.75, 0.0, 0.1855], ["Si", 0.5, 0.75, 0.1855], ["Si", 0.75, 0.5, 0.1855], ["Si", 0.125, 0.125, 0.1391], ["Si", 0.375, 0.375, 0.1391], ["Si", 0.125, 0.625, 0.1391], ["Si", 0.375, 0.875, 0.1391], ["Si", 0.625, 0.125, 0.1391], ["Si", 0.875, 0.375, 0.1391], ["Si", 0.625, 0.625, 0.1391], ["Si", 0.875, 0.875, 0.1391], ["Si", 0.0015, 0.9971, 0.0921], ["Si", 0.253, 0.2488, 0.0936], ["Si", 0.9962, 0.4999, 0.0916], ["Si", 0.2498, 0.7527, 0.0926], ["Si", 0.5019, 0.9961, 0.0914], ["Si", 0.7536, 0.2481, 0.0913], ["Si", 0.5042, 0.4924, 0.0932], ["Si", 0.7488, 0.7503, 0.0907], ["Si", 0.1275, 0.3726, 0.0478], ["Si", 0.3759, 0.1228, 0.0468], ["Si", 0.1235, 0.8722, 0.0433], ["Si", 0.3756, 0.6195, 0.0503], ["Si", 0.6274, 0.3693, 0.044], ["Si", 0.8749, 0.1172, 0.0444], ["Si", 0.6232, 0.8734, 0.0412], ["Si", 0.871, 0.6236, 0.0427], ["Si", 0.023, 0.2282, 0.0038], ["Si", 0.2318, 0.0215, 0.0005], ["Si", 0.9983, 0.7466, 0.9962], ["Si", 0.2269, 0.5258, 0.0054], ["Si", 0.5018, 0.2395, 0.999], ["Si", 0.777, 0.9707, 0.9952], ["Si", 0.5067, 0.722, 0.001], ["Si", 0.7238, 0.5182, 0.9966], ["O", 0.4179, 0.3408, 0.9733], ["Zr", 0.5627, 0.4941, 0.6279], ["O", 0.1286, 0.1286, 0.9821], ["N", 0.7666, 0.6998, 0.8932], ["O", 0.5142, 0.2758, 0.8861], ["Zr", 0.4385, 0.8523, 0.7399], ["O", 0.9764, 0.5289, 0.7859], ["Zr", 0.8936, 0.1115, 0.8476], ["N", 0.8179, 0.9977, 0.7411], ["O", 0.3409, 0.4361, 0.7011], ["Zr", 0.834, 0.3283, 0.5652], ["O", 0.7847, 0.4391, 0.8426], ["O", 0.9712, 0.2896, 0.958], ["N", 0.2653, 0.7288, 0.7762], ["Zr", 0.5158, 0.3956, 0.7285], ["Zr", 0.7823, 0.934, 0.6759], ["Zr", 0.1442, 0.3738, 0.8379], ["N", 0.8879, 0.2583, 0.7028], ["O", 0.6835, 0.2009, 0.5916], ["Zr", 0.8705, 0.3761, 0.7576], ["O", 0.1663, 0.6782, 0.6821], ["N", 0.9299, 0.4524, 0.6059], ["O", 0.7828, 0.5146, 0.7254], ["Zr", 0.2296, 0.5112, 0.6509], ["O", 0.5436, 0.997, 0.7647], ["O", 0.3911, 0.5089, 0.6094], ["Zr", 0.8848, 0.3669, 0.9063], ["O", 0.8001, 0.9562, 0.5952], ["Zr", 0.3799, 0.6127, 0.8118], ["O", 0.7656, 0.2169, 0.8846], ["Zr", 0.4867, 0.837, 0.6295], ["O", 0.2749, 0.989, 0.9475], ["O", 0.5868, 0.6767, 0.6025], ["O", 0.8267, 0.773, 0.7029], ["Zr", 0.987, 0.9844, 0.5913], ["O", 0.1803, 0.5958, 0.5911], ["O", 0.5653, 0.8951, 0.9066], ["O", 0.7572, 0.1824, 0.5118], ["O", 0.241, 0.2778, 0.8933], ["O", 0.4904, 0.5605, 0.5159], ["O", 0.5571, 0.0094, 0.506], ["O", 0.6493, 0.0819, 0.686], ["O", 0.3888, 0.1907, 0.6085], ["O", 0.768, 0.7052, 0.7924], ["O", 0.3665, 0.3844, 0.4812], ["O", 0.021, 0.2429, 0.8677], ["Zr", 0.6072, 0.0869, 0.9], ["Zr", 0.1171, 0.6148, 0.7481], ["Zr", 0.6155, 0.3605, 0.8369], ["O", 0.4893, 0.4543, 0.7952], ["O", 0.8323, 0.6936, 0.5637], ["O", 0.3785, 0.8706, 0.4737], ["Zr", 0.5858, 0.691, 0.9031], ["O", 0.2711, 0.2422, 0.8048], ["Zr", 0.2226, 0.1908, 0.5873], ["O", 0.775, 0.4582, 0.9497], ["O", 0.1798, 0.346, 0.6204], ["O", 0.0057, 0.0073, 0.522], ["O", 0.453, 0.7406, 0.855], ["O", 0.5652, 0.1438, 0.9631], ["O", 0.3213, 0.9732, 0.7755], ["O", 0.0071, 0.0115, 0.7993], ["Zr", 0.1635, 0.8742, 0.666], ["Zr", 0.8802, 0.6123, 0.8428], ["O", 0.2231, 0.4791, 0.7808], ["O", 0.0206, 0.5641, 0.5153], ["Zr", 0.0022, 0.3191, 0.6528], ["O", 0.2163, 0.9882, 0.857], ["O", 0.67, 0.3256, 0.7621], ["O", 0.5748, 0.3341, 0.6635], ["O", 0.6641, 0.7293, 0.491], ["Zr", 0.8712, 0.8548, 0.9066], ["O", 0.9551, 0.0034, 0.6645], ["Zr", 0.3722, 0.8814, 0.8966], ["O", 0.268, 0.5077, 0.9516], ["Zr", 0.8704, 0.8593, 0.786], ["O", 0.2375, 0.6881, 0.5012], ["N", 0.352, 0.8707, 0.6759], ["O", 0.791, 0.9558, 0.8464], ["O", 0.0089, 0.7442, 0.9386], ["N", 0.0153, 0.5002, 0.8819], ["O", 0.0404, 0.8115, 0.6091], ["Zr", 0.3335, 0.6321, 0.5538], ["O", 0.1197, 0.6278, 0.9906], ["O", 0.8782, 0.8592, 0.9846], ["O", 0.5953, 0.1699, 0.8187], ["O", 0.6808, 0.4525, 0.5745], ["O", 0.5966, 0.8234, 0.6888], ["O", 0.8473, 0.8855, 0.477], ["Zr", 0.4118, 0.1152, 0.8038], ["O", 0.4369, 0.7511, 0.9527], ["Zr", 0.681, 0.1265, 0.7543], ["Zr", 0.5523, 0.1646, 0.6369], ["O", 0.5316, 0.5134, 0.8829], ["O", 0.0256, 0.7719, 0.7649], ["O", 0.2258, 0.2193, 0.5195], ["O", 0.845, 0.1964, 0.7893], ["O", 0.9645, 0.2013, 0.5952], ["O", 0.4271, 0.2329, 0.7397], ["O", 0.6158, 0.6237, 0.979], ["O", 0.1265, 0.9561, 0.7253], ["Zr", 0.6772, 0.6279, 0.5456], ["O", 0.1334, 0.2012, 0.6953], ["O", 0.2311, 0.7572, 0.887], ["O", 0.3689, 0.7863, 0.5808], ["O", 0.2742, 0.5089, 0.8642], ["N", 0.8683, 0.381, 0.4946], ["O", 0.9919, 0.0197, 0.9005], ["Zr", 0.1456, 0.6198, 0.9141], ["O", 0.9658, 0.7812, 0.8484], ["O", 0.7558, 0.0016, 0.9408], ["O", 0.5573, 0.9917, 0.6029], ["O", 0.1667, 0.0262, 0.6129], ["O", 0.5158, 0.6959, 0.765], ["O", 0.5604, 0.5601, 0.6907], ["Zr", 0.6852, 0.0448, 0.5517], ["Zr", 0.6892, 0.6682, 0.7285], ["Zr", 0.993, 0.6195, 0.5789], ["O", 0.0581, 0.2943, 0.7753], ["Zr", 0.1535, 0.1062, 0.903], ["O", 0.0966, 0.4507, 0.6986], ["Zr", 0.3858, 0.3953, 0.9095], ["Zr", 0.1634, 0.8899, 0.7949], ["O", 0.4365, 0.0487, 0.8687], ["Zr", 0.2274, 0.3109, 0.7386], ["Zr", 0.9895, 0.1096, 0.7327]]}, "definitions": "The barrier for holes is the channel's valence edge less the insulator's, and that for electrons is the insulator's conduction edge less the channel's. By our own rule, the glass's valence edge passes over one filled level for every 20 anions, which in oxides usually puts it 0.2 to 0.7 eV under the highest, and with nitrogen can put it further. Its conduction edge passes over up to as many empty levels that are spread over fewer than ten atoms.", "run_times": ["r²SCAN and HSE06 on the channel's crystal in our DFT code (8 atoms): 26 s on 16 vCPUs (Intel Xeon).", "melt, quench and vibrations of the glass with PET-MAD, 6 runs (99 atoms): 1,173 to 2,043 s each on 4 vCPUs (AMD EPYC, Intel Xeon).", "r²SCAN relaxation of the glass in our DFT code, 6 runs (99 atoms): 108 to 392 s each on 16 vCPUs (AMD EPYC).", "levels of the glass in our DFT code, once with HSE06 and twice with dielectric-dependent PBE0, 6 runs (99 atoms): 217 to 528 s each on 16 vCPUs (AMD EPYC, Intel Xeon).", "melt and quench of the insulator on the channel with PET-MAD, 10 runs (214 atoms): 862 to 1,355 s each on 16 vCPUs (AMD EPYC, Intel Xeon).", "r²SCAN relaxation of the stack in our DFT code, 10 runs (214 atoms): 119 to 352 s each on 16 vCPUs (AMD EPYC, Intel Xeon)."]}